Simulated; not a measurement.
{"formula": "BaGeO3", "space_group": "P2_12_12_1", "property": "point defect", "of": {"defect": "O vacancy", "site": ["O", "4a", 0.2368, 0.1026, 0.5884]}, "method": {"name": "HSE06 supercell at one k-point, with the atoms held where r²SCAN left them after a search in PBEsol, and corrected for its size", "program": "VASP 6.6.1, with our DFT code for the band gap and the permittivities, and pydefect 0.10.1 for the correction", "known_error": "Seven anion vacancies' levels were 0.5 eV from measured ones on average."}, "notes": ["Only the nearest neighbours are listed, so longer bonds may be left out.", "The remaining notes are on the crystal's structure and ground state.", "A real form can lie above another if it is made at high pressure or temperature. DFT can also misrank two forms, as r²SCAN puts rutile above anatase, and hcp Co above bcc.", "The gap in r²SCAN is typically 20 to 30% too narrow, by our tests."], "caution": "Some of these results are doubtful; see the notes after them.", "values": {"host_band_gap_eV": 5.49, "stable_charges": [2, 0], "further_charges_may_be_stable": true, "transition_levels": [{"charges": "+2/0", "above_valence_band_eV": 2.49, "below_conduction_band_eV": 2.99}]}, "structure": {"cell": {"a": 4.625, "b": 5.735, "c": 12.875}, "sites": [["Ba", "4a", 0.2237, 0.1828, 0.3606], ["Ge", "4a", 0.1742, 0.8074, 0.5762], ["O", "4a", 0.2099, 0.2865, 0.9492], ["O", "4a", 0.2368, 0.1026, 0.5884], ["O", "4a", 0.2443, 0.6156, 0.6757]], "relaxed_in": "r²SCAN", "starting_structure": "a calculated one from the Materials Project"}, "ground_state": {"method": "r²SCAN", "program": "our DFT code", "energy_above_hull_meV_per_atom": 15, "magnetic_order": "none"}, "notes_on_the_results": {"notes": ["Charges from +2 to 0 were calculated, in a supercell of 80 atoms whose images lie 10.9 Å apart. There, at one mean-value k-point, away from Γ, VASP relaxed eight defect structures with PBEsol, and then, with r²SCAN, the best at each charge that the defect held. A relaxation stops, often at its first step in the second functional, once it is predicted to gain under 4 meV more in the first or 8 meV in the second, and that gain is counted. One that runs out of steps may have up to 50 meV left. The size correction (after Kumagai and Oba) uses a static permittivity of 10.2 to 11.7 by axis. Of three sites it is on the one that is lowest at a charge of +2, by 0.50 and 0.86 eV in PBEsol. Its other charges were started only there, and on another site its levels may differ.", "VASP then ran HSE06 on three of the defect's structures and on the perfect cell, with the atoms held. Those are the states that were stable in r²SCAN or might become so, and the hybrid hasn't tested any other charge. The valence-band top is the perfect cell's highest level, moved by r²SCAN's step from its k-point to the true top, and the gap of 5.5 eV is HSE06's by our DFT code.", "As the Fermi level rises through the gap, the defect's charge goes from +2 to 0. (+2/0) lies 2.49 eV above the valence-band top and 2.99 eV below the conduction-band bottom. It takes more than one electron at once (negative U), and there the charge +1 lies 0.30 eV higher. No negative state was found to be stable in the gap.", "Counting from the valence-band top, the study from r²SCAN's energies, in the same gap, has (+2/0) at 2.37 eV.", "At a charge of +2, one O atom nearby moves 1.1 Å towards the site, and then has 2 Ge at 1.84 to 1.88 Å, while one other O atom moves 0.9 Å towards the site. At a charge of 0, its nearest Ge (at first 1.72 Å away) moves about 0.3 Å inwards.", "No run was made at a negative charge, since the search stops where PBEsol shows no level of the defect's own for more electrons, so such a state isn't ruled out.", "HSE06 often makes so wide a gap too narrow, by a few tenths of an eV or, in the widest, by over 2 eV, so levels may lie further from one edge or both than is given, and one just inside the true gap may be missed.", "The remaining notes are on the crystal's structure and ground state.", "The crystal lies 15 meV per atom above another structure of this formula, one from OQMD in space group C2/c."]}, "run_times": {"this_property": ["Our DFT code, r²SCAN single point (20 atoms, 24 k-points): 19 s on 4 vCPUs (Intel Xeon 6975P-C).", "Our DFT code, HSE06 single point with band energies (20 atoms, 18 k-points, bands at 2 k-points): 2.7 min on 16 vCPUs (Intel Xeon).", "Our DFT code, r²SCAN single point with band energies (20 atoms, 64 k-points, bands at 4 k-points): 25 s on 4 vCPUs (Intel Xeon 6975P-C).", "Our DFT code, r²SCAN DFPT Γ-point phonons, permittivity and Born charges with their ground state (20 atoms, 24 k-points, further k-points of its own for the field's response): 7.3 min on 4 vCPUs (Intel Xeon Platinum 8259CL).", "pydefect, finite-size charge corrections, 10 runs: 2 to 4 s each on 4 vCPUs (AMD EPYC), summing to 26 s.", "Its runs, timed or not, include those on the perfect crystal, and the semilocal search for the defect's structures."]}}